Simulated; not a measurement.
{"formula": "WMo4", "space_group": "I4/m", "property": "plasma frequency and Fermi velocity", "method": {"name": "r²SCAN", "program": "The DFT code and BoltzTraP2 26.3.1", "known_error": "In our tests on 28 metals, its plasma frequencies missed the measured ones by 13% in the median and were mostly too high, most of all in the magnets Fe and FeSn, at 1.7 and 2.6 times the measured."}, "notes": ["BoltzTraP2 interpolated the bands from 7503 irreducible k-points. The sums over the Fermi surface are at 300 K, without spin–orbit coupling. The plasma frequency is Drude's, unscreened. All electrons are taken to have one mean free path λ, which isn't calculated. Correlations that make electrons heavier are left out."], "structure": {"cell": {"a": 7.055, "c": 3.152}, "sites": [["W", "2a", 0, 0, 0], ["Mo", "8h", 0.1999, 0.3996, 0]], "relaxed_in": "r²SCAN", "starting_structure": "a calculated one from the Alexandria database"}, "values": {"plasma_frequency_eV": 7.74, "rms_fermi_velocity_1e5_m_per_s": 8.35, "resistivity_times_mean_free_path_1e-16_ohm_m2": 7.24, "lowest_plasma_frequency_eV": 7.73, "highest_plasma_frequency_eV": 7.75, "resistivity_times_mean_free_path_along_best_axis_1e-16_ohm_m2": 7.18, "resistivity_times_mean_free_path_along_worst_axis_1e-16_ohm_m2": 7.35}, "ground_state": {"method": "r²SCAN", "program": "dft", "energy_above_hull_meV_per_atom": 4, "magnetic_order": "none"}, "notes_on_the_results": {"notes": ["The plasma frequency is 7.73 eV in the ab plane and 7.75 along c, with a root mean square of 7.74. On their own k-mesh, these sums have 0.52 states per eV and atom at the Fermi level.", "The resistivity times λ is 7.18 × 10⁻¹⁶ Ω m² in the ab plane and 7.35 along c, with a harmonic mean of 7.24."]}, "run_times": {"this_property": ["r²SCAN single point with band energies, 6 runs (5 atoms, 648 k-points): from 9 s to 30 s (both of those: bands at 320 k-points) on 4 vCPUs, summing to 2.3 min.", "r²SCAN single point with band energies, 7 runs (5 atoms, 648 k-points): from 8 s (bands at 1,320 k-points) to 18 s (bands at 1,876 k-points) on 16 vCPUs, summing to 94 s.", "BoltzTraP2, band interpolation and Boltzmann transport, 4 runs (5 atoms, 8 bands): from 11 s (143 irreducible k-points) to 50 s (2,639 irreducible k-points) on 4 vCPUs (AMD EPYC), summing to 88 s.", "BoltzTraP2, band interpolation and Boltzmann transport (5 atoms, 8 bands, 7,503 irreducible k-points): 3.3 min on 32 vCPUs (AMD EPYC).", "Together these used 2.4 vCPU-hours."]}}